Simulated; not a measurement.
{"formula": "As2O3", "space_group": "P2_1/c", "property": "an insulator's band gap by Slater's half-occupation idea, a semilocal stand-in for GW", "method": {"name": "the DFT-1/2 method, starting from the crystal as relaxed in r²SCAN+rVV10", "program": "VASP 6.6.1; Quantum ESPRESSO 7.5 for the free atoms' tabulated potentials", "run_in": "PBEsol-1/2", "in_general": "Ferreira, Marques and Teles's method (2008) adds to PBEsol the change in an atom's potential on losing half an electron, cut off to give the widest gap. It is self-consistent, without spin–orbit coupling. Against Tran and Blaha's measured gaps (2017), ours average 0.3 eV too wide for 32 semiconductors (at worst 1.0), and too narrow for five wide-gap oxides (0.5), seven wide-gap halides (1.0), and copper(I) oxide and halides (0.9). Quantum ESPRESSO's atomic code gives that change in the potential, and VASP the levels. Our own scripts trim the change, add it to the PAW data, choose the shells and radii, and find the band edges.", "caveats": ["Its base functional and its rule for d shells were kept here partly because the alternatives overshot measured gaps further, and this crystal may have been among those compared."]}, "structure": {"cell": {"a": 4.525, "b": 12.846, "c": 6.68, "beta": 127.92}, "sites": [["As", "4e", 0.1551, 0.1481, 0.1493], ["As", "4e", 0.2852, 0.099, 0.7412], ["O", "4e", -0.0005, 0.5998, 0.6564], ["O", "4e", 0.1408, 0.2177, 0.5678], ["O", "4e", 0.313, 0.6399, 0.4491]], "relaxed_in": "r²SCAN+rVV10", "starting_structure": "a measured one from the Crystallography Open Database"}, "values": {"band_gap_in_PBEsol-1/2_in_eV": 4.37, "excess_of_the_least_direct_gap_over_the_band_gap_in_PBEsol-1/2_in_eV": 0.16}, "notes_on_the_results": {"notes": ["Band gap in PBEsol-1/2, by VASP, on the structure that r²SCAN+rVV10 gave: 4.37 eV, indirect, from a point near k = (0.08, 0.08, 0.01) to a point near k = (0.34, 0, −0.6). The least direct gap is 4.53 eV, at a point near k = (0.31, 0, −0.58). Here k is in the reciprocal axes of the conventional cell.", "In plain PBEsol, the valence top's projection on the atoms' orbitals is 56% O p, 28% As p and 13% As s. A quarter of an electron was taken from each of O 2p and As 4p, since their atoms are bonded to corrected atoms and share the hole with them.", "The radii were scanned on a coarser k-mesh, where plain PBEsol gives a gap of 3.74 eV. With O 2p's potential cut off at 1.11, 1.30 and 1.52 Å, the gap is 4.32, 4.38 and 4.32 eV, against 3.85 without it, so 1.30 Å was taken. With As 4p's potential cut off at 1.52, 1.78 and 2.08 Å, the gap is 4.35, 4.38 and 4.35 eV, against 4.23 without it, so 1.78 Å was taken.", "With the correction, the projection is 52% O p, 30% As p and 16% As s at the valence top, and 60% As p, 13% O p and 10% O s at the conduction bottom.", "Band gap in r²SCAN+rVV10 itself, by our DFT code in the ground state: 4.20 eV, indirect, from a point near k = (0.09, 0.06, 0.02) to a point near k = (0.37, 0, −0.62)."]}, "run_times": {"this_calculation": ["VASP, PBEsol-1/2 ground state and band-edge search, with the coarser runs that choose the correction (20 atoms, 30 k-points): 14 min on 16 vCPUs (Intel Xeon)."]}}